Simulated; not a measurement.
{"formula": "AgCuIn2Se4", "space_group": "I-4", "property": "lattice thermal conductivity", "of": {"temperature_K": 600}, "method": {"name": "the phonons' Boltzmann equation with three-phonon, four-phonon and isotope scattering, and wave-like tunnelling between branches, on forces from r²SCAN+rVV10", "program": "The DFT code, phono3py 4.13 and FourPhonon 1.3, with our own scripts for the force constants", "known_error": "In our tests near 300 K, some in PBEsol, crystals that were too anharmonic for this method or had imaginary modes came out at 0.3 to 4 times the measured value."}, "notes": ["Ag and Cu are ordered here on sites with like surroundings, over which a real sample may mix them at random. The conductivity is the ordered model's. Scattering by disorder is left out, so the disordered alloy's may be several times lower, above all where it mixes unlike masses.", "Wavevectors q are in the reciprocal axes of the conventional cell.", "The remaining notes are on the crystal's structure and ground state.", "r²SCAN+rVV10 puts Cu's and Ag's filled d levels too high, so such a compound's gap is typically 0.6 to 1.1 eV too narrow, and can close."], "caution": "Some of these results are doubtful; see the notes after them.", "structure": {"cell": {"a": 5.914, "c": 11.824}, "sites": [["Ag", "2a", 0, 0, 0], ["Cu", "2c", 0, 0.5, 0.25], ["In", "2b", 0, 0, 0.5], ["In", "2d", 0, 0.5, 0.75], ["Se", "8g", 0.234, 0.2628, 0.3678]], "relaxed_in": "r²SCAN+rVV10", "starting_structure": "a calculated one from the Materials Project"}, "values": {"conductivity_W_per_m_K": null}, "ground_state": {"method": "r²SCAN+rVV10", "program": "dft", "energy_above_hull_meV_per_atom": 4, "magnetic_order": "none"}, "notes_on_the_results": {"notes": ["The conductivity isn't settled at 600 K, since in displacements as large as thermal motion's the cubic forces are 33.0% of the harmonic ones, and we trust this perturbation theory only up to 30%. The fitted force constants give no imaginary phonon.", "Its phonons' widths are on average 10.9% of their frequencies, where we trust this perturbation theory only up to 8%. Without four-phonon scattering, whose calculated rates are unsure once they are so high, the mean width would be 6.6%. The solution itself came to 0.74 W/(m K), as a mean over directions. That and the figures below may be far off, and count as no values. In our tests, crystals that were too anharmonic mostly came out at 0.4 to 0.9 times their measured conductivities, but CuI at 4 times. The force constants were fitted to the forces in 178 randomly displaced supercells, without the long-range forces of Born charges, for which the crystal's gap in r²SCAN+rVV10 is too narrow.", "By direction, the solution came to 0.77 W/(m K) in the plane of a and b, and 0.69 along c.", "The heat capacity is 1.59 MJ/(m³ K). In displacements as large as classical thermal motion's, the cubic forces are 33% of the harmonic ones. The strongest bonds set that figure, which says little of a loosely held atom. Over all the modes, most of which carry little heat, the phonons' widths are on average 10.9% of their frequencies, and would be 6.6% without four-phonon scattering. Four-phonon collisions make 49% of the scattering of those that carry the heat.", "Half of the heat is carried by phonons below 22 cm⁻¹, and nine tenths below 87, in a spectrum that reaches 226 and whose widest gap runs from 140 to 161. Half is carried by free paths of over 17 nm, in modes that hold 0.57% of the heat capacity. Half is carried by phonons that are faster than 1.7 km/s, and half by those that live longer than 10 ps. These medians follow whichever modes still carry the heat, so more scattering can raise them.", "By frequency, in steps of 20 cm⁻¹ from zero, the shares of the heat are 43, 27, 11, 7, 7 and 3%, with 3% above 120. By branch, counted from the lowest at each wavevector, the first 6 carry 32, 26, 10, 3, 3 and 4%, and the other 18 together 22%.", "These are the 8 modes with the largest shares of the heat on this mesh of 1,210 wavevectors, each with its number of equivalent wavevectors, its frequency, speed and lifetime, and their joint share: branch 2 at q = (1/11, 0, 0), ×4, 11 cm⁻¹, 2.0 km/s, 62 ps, 5.0%; branch 1 at q = (1/11, 0, 0), ×4, 10 cm⁻¹, 1.9 km/s, 68 ps, 5.0%; branch 1 at q = (1/11, 0, 1/5), ×8, 9 cm⁻¹, 1.2 km/s, 61 ps, 3.5%; branch 3 at q = (1/11, 0, 0), ×4, 18 cm⁻¹, 3.5 km/s, 14 ps, 3.4%; branch 2 at q = (1/11, 0, 1/5), ×8, 15 cm⁻¹, 1.8 km/s, 27 ps, 3.4%; branch 3 at q = (0, 0, 1/5), ×2, 20 cm⁻¹, 3.5 km/s, 19 ps, 2.8%; branch 2 at q = (1/11, 1/11, 1/5), ×8, 14 cm⁻¹, 1.4 km/s, 35 ps, 2.3%; branch 1 at q = (2/11, 0, 1/5), ×8, 17 cm⁻¹, 1.8 km/s, 25 ps, 2.3%. The modes nearest Γ also stand for the longer waves that the mesh misses, so their shares, and those of the lowest frequencies, depend on the mesh. The four-phonon rates are sampled at random, so the lifetime and share of a mode that is scattered mostly that way can be far off.", "It would be 100% higher without four-phonon scattering, the same with one isotope of each element, and the same by relaxation times, which treat every collision as resisting the flow. The rise without four-phonon scattering is more than those collisions' share suggests, partly since it rests on modes with little other scattering, which are sampled coarsely. Tunnelling between modes gives 23% of it, or 0.17 W/(m K), which is left out of the shares of the heat above. Tunnelling isn't calculated again for any figure in grains, with one isotope or without four-phonon scattering. Our own correction for the longest sound waves, which phono3py's mesh samples poorly, gives 11% of the conductivity. In grains of 100 nm, whose walls scatter every phonon, it is 0.61 W/(m K), or 82% as much.", "At 600 K its phonons are strongly damped. Heat then also shifts their frequencies, which is left out, and can change the value by a third or more.", "A separate calculation of its harmonic spectrum, by frozen waves, found no imaginary mode at its own wavevectors."]}, "run_times": {"this_property": ["Drawing of randomly displaced supercells: 1 s on 4 vCPUs (Intel Xeon).", "r²SCAN+rVV10 single point, 144 runs: from 24 s (24 atoms, 18 k-points) to 89 s (40 atoms, 12 k-points) on 16 vCPUs, summing to 2.1 h.", "r²SCAN+rVV10 single point, 38 runs (24 atoms): from 83 s to 2.5 min (both of those: 12 k-points) on 4 vCPUs, summing to 72 min.", "phono3py and FourPhonon, phonon Boltzmann transport with three-phonon scattering and randomly sampled four-phonon processes, after a fit of force constants to given forces (8 atoms, 1,210 three-phonon q-points): 4.0 min on 16 vCPUs (AMD EPYC).", "Together these used 40 vCPU-hours."]}}